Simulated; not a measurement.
{"material": "Rh₂Ge on InAs(110)", "family": "semiconductors under one contact", "design": {"semiconductor": "InAs", "face": "(110)", "contact": "Rh2Ge"}, "name": "Rh₂Ge on InAs(110)", "semiconductor": "InAs", "semiconductor_face": "(110)", "contact": "Rh2Ge", "contact_structure": "Co₂Si type", "contact_space_group": "Pnma", "spin": "none, so any magnetic order is left out", "terminating_element": null, "segregated_element": null, "method": "Periodic cells of alternating semiconductor and contact, each with two interfaces and its own orientation of the contact, which takes the strain. The learned potential PET-MAD chose each cell's endings and arrangement. Our DFT code then relaxed all but the semiconductor's middle in r²SCAN (PAW, 480 eV). A barrier joins r²SCAN's Fermi level to the bulk's HSE06 band edges through the electrostatic potential in that middle, with spin–orbit coupling in the valence edge. It and the interface energy are means of the cell's two interfaces. The interface energy is against the bulk semiconductor and the strained contact, whose strain energy is the learned potential's, at the chemical potentials given, which are in the middle of any range that is left free, and against the pure element for any added atoms. That with no reservoir has each cell at the potentials that favour it least, of those that the two crystals allow. A relaxation has settled once its forces are under 0.12 eV/Å and the next step promises under 0.03 eV, or once they are under 0.35 eV/Å and two steps have gained under 0.03 eV.", "check_against_measurements": {"summary": "The calculated electron barriers were compared with 84 published values, for cleanly laid metals and a few silicides on 16 semiconductors, and their difference between two semiconductors under one contact was 0.42 eV off (root mean square), or 0.38 eV without two partly finished cases. Diamond, SiC, GaN and ZnO were then set aside, as their barriers had been 0.6 to 1.2 eV off in separate checks of changing the contact, and on the other eleven it was 0.30 eV off, against 0.58 eV for predicting none, with barriers that were 0.16 eV too low on average, and nearly 0.4 eV on ZnS, ZnTe and CdTe. The difference between two contacts on one III–V crystal was worse than predicting none, and so was that between two nitrides or other such compounds on Si or Ge. On Ge, counting a later comparison, six of the seven contacts that were calculated under 0.35 eV measure 0.49 to 0.60. The ordered alloys, InAs, GaSb, AlSb, AlP, BP, BAs, BeTe, CdSe, the polar faces of CdS, compound contacts on any of these but Si and Ge, hole barriers, interface energies and the effect of changing the face are unchecked.", "properties": {"electron barrier": {"bar": "missed, with an error in a change of 0.42 eV, against a bar of 0.40 and 1.50 for predicting no change, once two partly finished cases are counted", "least_change_taken_as_resolved": "0.45 eV"}}, "failed": {"a barrier's change between two contacts on one III–V crystal": "an error in a change of 0.22 eV, against a bar of 0.40 and 0.17 for predicting no change", "a barrier's change between two nitrides or other such compounds on Si or Ge": "an error in a change of 0.36 eV, against a bar of 0.40 and 0.26 for predicting no change"}}, "notes": ["with one cell, the barrier is that of the arrangement found, and another search could give a different one", "arsenic's chemical potential is against its layers as r²SCAN relaxed them, which lie much further apart than in grey arsenic", "every interface is clean and at 0 K; the search lets the outer 3 to 4 Å of each crystal mix, which for a reactive metal can take up most or all of the contact, as that may be only 11 Å thick", "the search is short and can miss the lowest arrangement, and the barriers have no image lowering or band bending", "the k-mesh is shifted to leave out the zone's centre, so states at a band's very edge aren't sampled; a negative barrier means that the Fermi level lies in the band, and its size is rough", "VASP supplied the band edges' small steps from the k-mesh to the true extrema, and the spin–orbit shift"], "caution": "Some of these results are doubtful; see the notes after them.", "electron_barrier_eV": -0.34, "hole_barrier_eV": 0.59, "hse06_band_gap_eV": 0.25, "interface_energy_J_per_m2": 0.83, "interface_energy_with_no_reservoir_J_per_m2": 0.87, "values_are": "means over the cells", "cells_without_a_result": 0, "barrier_standard_error_eV": 0.14, "barrier_standard_error_is": "from the 0.14 eV by which such a contact's cells usually scatter", "chemical_potentials_against_the_elements_eV": {"In": -0.39, "As": -0.39, "Rh": -0.35, "Ge": -0.7}, "cells": [{"contact_face": "(010)", "contact_strains_percent": [-1.3, -3.7], "area_angstrom2": 79.1, "formula": "As35Ge27In36Rh54", "electron_barrier_eV": -0.34, "hole_barrier_eV": 0.59, "interface_energy_J_per_m2": 0.83, "k_mesh": [4, 4, 1], "largest_force_eV_per_angstrom": 0.069, "relaxation_settled": true, "thickest_mixed_layer_angstrom": 0.4, "contact_atoms": 81, "contact_atoms_over_3.6_angstrom_from_the_semiconductors": 56, "structure_from_the_learned_potential": {"lattice_angstrom": [[4.319, 6.108, 0.0], [-8.638, 6.108, 0.0], [-2.188, 3.05, 40.196]], "species": ["Rh", "Rh", "Ge", "Rh", "Rh", "Rh", "Rh", "Ge", "Ge", "Rh", "Rh", "Ge", "Ge", "Ge", "Rh", "Rh", "Ge", "Rh", "Ge", "Rh", "Rh", "Rh", "Rh", "In", "As", "As", "In", "In", "As", "As", "In", "In", "As", "In", "As", "In", "In", "As", "In", "As", "In", "As", "In", "As", "In", "As", "In", "As", "In", "As", "In", "As", "In", "As", "In", "As", "In", "As", "In", "As", "In", "As", "In", "As", "In", "As", "In", "As", "In", "As", "In", "As", "In", "As", "In", "As", "As", "In", "As", "In", "In", "As", "In", "As", "In", "In", "As", "As", "In", "In", "As", "As", "In", "Rh", "Rh", "Rh", "Rh", "Ge", "As", "Rh", "Rh", "Ge", "Ge", "Rh", "Ge", "Rh", "Rh", "Rh", "Rh", "Rh", "Ge", "Ge", "Rh", "Rh", "Rh", "Ge", "Rh", "Rh", "Rh", "Rh", "Rh", "Rh", "Rh", "Rh", "Ge", "Ge", "Ge", "Ge", "Rh", "Rh", "Rh", "Rh", "Ge", "Ge", "Rh", "Rh", "Ge", "Ge", "Rh", "Rh", "Rh", "Rh", "Rh", "Rh", "Rh", "Rh", "Rh", "Rh", "Ge", "Ge", "Ge", "Ge"], "cartesian_positions_angstrom": [[-3.819, 2.843, -16.087], [-0.47, 6.313, -16.076], [-6.085, 4.777, -16.026], [-2.252, 8.361, -16.027], [-4.418, 6.555, -15.964], [-0.248, 3.476, -15.973], [1.982, 5.301, -15.918], [-2.579, 4.99, -15.979], [-6.908, 8.061, -15.897], [-4.787, 9.385, -15.879], [-8.216, 6.012, -15.875], [-1.777, 1.573, -15.751], [3.488, 5.061, -13.938], [-0.75, 8.726, -14.01], [-2.801, 10.107, -13.956], [1.739, 3.411, -13.912], [-4.086, 7.996, -13.905], [-2.123, 6.512, -13.917], [-0.19, 4.829, -13.873], [-2.303, 3.606, -13.802], [-6.17, 6.736, -13.703], [0.914, 7.007, -13.71], [-0.456, 1.345, -13.414], [-4.213, 5.174, -12.606], [-7.162, 8.153, -12.024], [-2.192, 2.051, -11.981], [-3.366, 11.551, -11.809], [-0.912, 6.782, -11.507], [-4.37, 4.657, -9.878], [-0.061, 4.803, -9.798], [-1.914, 8.86, -9.735], [2.072, 3.234, -9.673], [-4.139, 10.455, -9.617], [-2.174, 3.228, -9.542], [-6.482, 7.675, -7.613], [-4.346, 6.091, -7.604], [-4.271, 12.197, -7.563], [2.186, 7.608, -7.561], [0.01, 6.104, -7.512], [-2.156, 7.569, -7.475], [-2.16, 9.162, -5.399], [-4.319, 4.581, -5.399], [-6.478, 9.162, -5.399], [-4.319, 10.689, -5.399], [-2.16, 3.054, -5.399], [0.0, 4.581, -5.399], [-4.319, 6.108, -3.239], [-2.16, 7.635, -3.239], [-8.638, 6.108, -3.239], [-6.478, 7.635, -3.239], [0.0, 6.108, -3.239], [-2.16, 1.527, -3.239], [-2.16, 9.162, -1.08], [-4.319, 4.581, -1.08], [-6.478, 9.162, -1.08], [-4.319, 10.689, -1.08], [-2.16, 3.054, -1.08], [0.0, 4.581, -1.08], [-4.319, 6.108, 1.08], [-2.16, 7.635, 1.08], [-8.638, 6.108, 1.08], [-6.478, 7.635, 1.08], [0.0, 6.108, 1.08], [-2.16, 1.527, 1.08], [-2.16, 9.162, 3.239], [-4.319, 4.581, 3.239], [-6.478, 9.162, 3.239], [-4.319, 10.689, 3.239], [-2.16, 3.054, 3.239], [0.0, 4.581, 3.239], [-4.319, 6.108, 5.399], [-2.16, 7.635, 5.399], [-8.638, 6.108, 5.399], [-6.478, 7.635, 5.399], [0.0, 6.108, 5.399], [-2.16, 1.527, 5.399], [-4.321, 10.622, 7.472], [-2.157, 9.149, 7.522], [-4.302, 4.552, 7.561], [-2.12, 3.038, 7.56], [2.121, 3.05, 7.592], [-0.016, 4.628, 7.616], [-4.341, 6.274, 9.546], [2.322, 7.401, 9.612], [-0.105, 6.289, 9.68], [-4.094, 11.919, 9.726], [-2.237, 7.86, 9.817], [-6.54, 7.706, 9.854], [-3.101, 9.862, 11.517], [-1.255, 2.381, 11.82], [-4.389, 5.093, 11.982], [-0.719, 5.085, 12.027], [-6.385, 8.22, 12.56], [-2.653, 4.391, 13.41], [0.294, 3.665, 13.701], [-5.604, 3.942, 13.71], [-4.518, 6.654, 13.797], [-2.395, 7.871, 13.866], [2.382, 4.898, 13.913], [-4.299, 9.568, 13.934], [-0.485, 6.451, 13.914], [1.267, 8.11, 13.933], [-7.226, 5.711, 14.011], [-0.697, 0.934, 13.966], [-3.96, 4.604, 15.744], [-1.776, 2.936, 15.869], [1.648, 6.296, 15.857], [2.053, 3.497, 15.946], [-0.213, 8.337, 15.923], [-2.462, 6.536, 15.976], [-0.499, 5.002, 15.902], [-4.76, 8.028, 15.989], [-4.422, 11.42, 16.027], [-2.655, 9.364, 16.085], [-5.991, 5.879, 16.096], [0.371, 1.731, 16.013], [0.073, 3.619, 17.972], [-4.244, 6.658, 18.099], [-6.783, 7.662, 18.064], [-2.445, 4.643, 18.007], [-4.61, 9.458, 18.062], [-0.223, 6.401, 17.989], [-0.924, 0.972, 18.023], [-5.137, 3.97, 18.035], [2.187, 4.941, 18.002], [-2.113, 7.943, 18.05], [-7.289, 5.188, 18.082], [-3.002, 2.236, 17.977], [-6.026, 5.882, 20.1], [-1.726, 2.882, 20.094], [1.934, 3.53, 20.093], [-2.282, 6.535, 20.102], [-4.831, 8.049, 20.101], [-0.437, 4.977, 20.094], [-2.665, 9.335, 20.101], [1.652, 6.312, 20.097], [0.358, 1.623, 20.092], [-3.902, 4.679, 20.1], [-4.473, 11.413, 20.099], [-0.123, 8.328, 20.103], [0.068, 3.618, 22.209], [-4.243, 6.663, 22.112], [-6.784, 7.663, 22.121], [-2.444, 4.645, 22.183], [-4.611, 9.459, 22.137], [-0.224, 6.4, 22.205], [-0.922, 0.973, 22.162], [-5.14, 3.976, 22.168], [2.184, 4.941, 22.186], [-2.11, 7.945, 22.155], [-7.292, 5.19, 22.12], [-3.0, 2.237, 22.221]]}, "structure_relaxed_in_r2scan": {"lattice_angstrom": [[4.319, 6.108, 0.0], [-8.638, 6.108, 0.0], [-2.189, 3.045, 40.193]], "species": ["Rh", "Rh", "Ge", "Rh", "Rh", "Rh", "Rh", "Ge", "Ge", "Rh", "Rh", "Ge", "Ge", "Ge", "Rh", "Rh", "Ge", "Rh", "Ge", "Rh", "Rh", "Rh", "Rh", "In", "As", "As", "In", "In", "As", "As", "In", "In", "As", "In", "As", "In", "In", "As", "In", "As", "In", "As", "In", "As", "In", "As", "In", "As", "In", "As", "In", "As", "In", "As", "In", "As", "In", "As", "In", "As", "In", "As", "In", "As", "In", "As", "In", "As", "In", "As", "In", "As", "In", "As", "In", "As", "As", "In", "As", "In", "In", "As", "In", "As", "In", "In", "As", "As", "In", "In", "As", "As", "In", "Rh", "Rh", "Rh", "Rh", "Ge", "As", "Rh", "Rh", "Ge", "Ge", "Rh", "Ge", "Rh", "Rh", "Rh", "Rh", "Rh", "Ge", "Ge", "Rh", "Rh", "Rh", "Ge", "Rh", "Rh", "Rh", "Rh", "Rh", "Rh", "Rh", "Rh", "Ge", "Ge", "Ge", "Ge", "Rh", "Rh", "Rh", "Rh", "Ge", "Ge", "Rh", "Rh", "Ge", "Ge", "Rh", "Rh", "Rh", "Rh", "Rh", "Rh", "Rh", "Rh", "Rh", "Rh", "Ge", "Ge", "Ge", "Ge"], "cartesian_positions_angstrom": [[-3.748, 2.822, -16.098], [-0.459, 6.303, -16.077], [-6.081, 4.796, -16.013], [-2.211, 8.405, -16.042], [-4.396, 6.563, -15.974], [-0.288, 3.501, -15.967], [1.988, 5.29, -15.92], [-2.57, 5.008, -15.994], [-6.94, 8.079, -15.918], [-4.778, 9.372, -15.858], [-8.209, 5.99, -15.857], [-1.737, 1.538, -15.801], [3.482, 5.035, -13.926], [-0.716, 8.773, -14.042], [-2.816, 10.067, -13.93], [1.726, 3.409, -13.924], [-4.142, 7.968, -13.903], [-2.124, 6.577, -13.928], [-0.218, 4.832, -13.862], [-2.336, 3.628, -13.8], [-6.222, 6.72, -13.764], [0.894, 7.011, -13.713], [-0.508, 1.322, -13.469], [-4.208, 5.216, -12.616], [-7.206, 8.124, -12.038], [-2.188, 2.068, -11.99], [-3.39, 11.555, -11.81], [-0.866, 6.815, -11.518], [-4.37, 4.679, -9.865], [-0.064, 4.809, -9.808], [-1.9, 8.847, -9.746], [2.061, 3.217, -9.71], [-4.145, 10.427, -9.611], [-2.176, 3.239, -9.548], [-6.49, 7.679, -7.603], [-4.344, 6.1, -7.611], [-4.274, 12.191, -7.58], [2.184, 7.615, -7.557], [-0.001, 6.103, -7.528], [-2.16, 7.583, -7.456], [-2.16, 9.162, -5.399], [-4.319, 4.581, -5.399], [-6.478, 9.162, -5.399], [-4.319, 10.689, -5.399], [-2.16, 3.054, -5.399], [0.0, 4.581, -5.399], [-4.319, 6.108, -3.239], [-2.16, 7.635, -3.239], [-8.638, 6.108, -3.239], [-6.478, 7.635, -3.239], [0.0, 6.108, -3.239], [-2.16, 1.527, -3.239], [-2.16, 9.162, -1.08], [-4.319, 4.581, -1.08], [-6.478, 9.162, -1.08], [-4.319, 10.689, -1.08], [-2.16, 3.054, -1.08], [0.0, 4.581, -1.08], [-4.319, 6.108, 1.08], [-2.16, 7.635, 1.08], [-8.638, 6.108, 1.08], [-6.478, 7.635, 1.08], [0.0, 6.108, 1.08], [-2.16, 1.527, 1.08], [-2.16, 9.162, 3.239], [-4.319, 4.581, 3.239], [-6.478, 9.162, 3.239], [-4.319, 10.689, 3.239], [-2.16, 3.054, 3.239], [0.0, 4.581, 3.239], [-4.319, 6.108, 5.399], [-2.16, 7.635, 5.399], [-8.638, 6.108, 5.399], [-6.478, 7.635, 5.399], [0.0, 6.108, 5.399], [-2.16, 1.527, 5.399], [-4.325, 10.638, 7.458], [-2.168, 9.154, 7.532], [-4.302, 4.56, 7.556], [-2.122, 3.031, 7.578], [2.126, 3.054, 7.605], [-0.02, 4.63, 7.605], [-4.342, 6.286, 9.549], [2.316, 7.379, 9.61], [-0.114, 6.272, 9.715], [-4.085, 11.906, 9.748], [-2.239, 7.869, 9.817], [-6.541, 7.726, 9.851], [-3.061, 9.876, 11.532], [-1.264, 2.397, 11.817], [-4.378, 5.103, 11.986], [-0.751, 5.067, 12.038], [-6.395, 8.223, 12.593], [-2.695, 4.354, 13.459], [0.271, 3.669, 13.757], [-5.62, 3.949, 13.718], [-4.534, 6.659, 13.796], [-2.424, 7.876, 13.853], [2.364, 4.887, 13.891], [-4.3, 9.602, 13.964], [-0.519, 6.458, 13.93], [1.257, 8.072, 13.919], [-7.214, 5.728, 14.05], [-0.702, 0.923, 13.936], [-3.906, 4.561, 15.8], [-1.765, 2.922, 15.845], [1.654, 6.278, 15.829], [2.079, 3.493, 15.944], [-0.212, 8.323, 15.928], [-2.507, 6.568, 15.985], [-0.529, 5.022, 15.923], [-4.75, 8.035, 16.017], [-4.378, 11.472, 16.037], [-2.643, 9.353, 16.09], [-5.908, 5.85, 16.102], [0.373, 1.754, 16.002], [0.068, 3.627, 17.954], [-4.245, 6.663, 18.126], [-6.805, 7.645, 18.03], [-2.446, 4.655, 17.992], [-4.627, 9.462, 18.068], [-0.202, 6.399, 17.993], [-0.955, 0.989, 18.022], [-5.128, 3.963, 18.06], [2.179, 4.942, 18.0], [-2.099, 7.94, 18.064], [-7.279, 5.176, 18.077], [-3.009, 2.259, 17.972], [-6.03, 5.892, 20.102], [-1.71, 2.908, 20.088], [1.914, 3.516, 20.093], [-2.275, 6.52, 20.107], [-4.834, 8.061, 20.101], [-0.41, 4.983, 20.096], [-2.662, 9.317, 20.104], [1.663, 6.305, 20.095], [0.354, 1.611, 20.087], [-3.897, 4.667, 20.101], [-4.462, 11.415, 20.093], [-0.105, 8.318, 20.1], [0.058, 3.627, 22.227], [-4.246, 6.668, 22.095], [-6.804, 7.653, 22.151], [-2.447, 4.654, 22.198], [-4.627, 9.462, 22.128], [-0.198, 6.401, 22.205], [-0.944, 0.985, 22.156], [-5.132, 3.965, 22.142], [2.176, 4.943, 22.178], [-2.099, 7.938, 22.149], [-7.285, 5.18, 22.12], [-3.001, 2.256, 22.213]]}}], "notes_on_the_results": {"notes": ["at electron barriers under 0.11 eV the Fermi level is inside r²SCAN's own conduction band, whose electrons may hold the barrier up"]}, "run_times": ["structure search with the learned potential PET-MAD, 2 runs (152 to 165 atoms): 748 to 1,447 s each on 16 vCPUs (AMD EPYC).", "r²SCAN relaxation in our DFT code (152 atoms): 251 s on 16 vCPUs (AMD EPYC).", "r²SCAN single point in our DFT code (152 atoms): 645 s on 60 vCPUs (AMD EPYC)."]}